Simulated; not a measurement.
{"formula": "K2Cu3RuF12", "space_group": "R-3m", "property": "Mössbauer parameters", "of": {"nucleus": "99Ru"}, "method": {"name": "r²SCAN", "program": "dft", "known_error": "In our tests its isomer shifts missed 11 measured ones by 0.06 mm/s on average, of a range of 1.9."}, "notes": ["The parameters are for atoms at rest. Velocities are for the γ ray of 89.4 keV. They are calculated without the U, on the structure and in the magnetic order that r²SCAN+U gave. The coupling is eQVzz, for the excited level's tabulated quadrupole moment Q of +231 mb (Stone, IAEA, INDC(NDS)-0833, 2021).", "The hyperfine field rests on the calculated magnetic order, leaves out its orbital and dipolar parts, which can be as large, and isn't given as a value. In our tests on two oxides, with parallel spins, it was 0.9 and 2.9 times the measured one.", "The isomer shift is against Ru metal, from the density at the nucleus by a straight line that is fitted to the measured shifts of 11 sites. Four of those are complex ions, which we calculated in salts of our own choice. We haven't compared this nucleus's calculated couplings with measured ones.", "The gradients are those of the magnetic state, whose order, uneven filling of the orbitals or slight distortion can give a site a gradient or an asymmetry that the structure's symmetry forbids.", "The gradient at Ru depends on how its open d shell is filled, which spin–orbit coupling, left out here, can change. In our tests on four salts of Fe with nearly degenerate d orbitals, the splittings were mostly 1.6 to 3 times too large.", "The remaining notes are on the crystal's structure and ground state.", "r²SCAN+U can choose the wrong magnetic order, or give one to a crystal that really has none.", "Where Cu is beyond divalent, the gap and the moments can be false: r²SCAN with a U gave both to LaCuO₃, whose films are paramagnetic metals (Wang et al., arXiv:2504.07369, 2025)."], "caution": "The crystal's structure or ground state is in some doubt; see the notes after the results.", "structure": {"cell": {"a": 6.974, "c": 19.692}, "sites": [["K", "6c", 0, 0, 0.4006], ["Cu", "9d", 0.5, 0, 0.5], ["Ru", "3a", 0, 0, 0], ["F", "18h", 0.1344, 0.8656, 0.9476], ["F", "18h", 0.1346, 0.8654, 0.1895]], "relaxed_in": "r²SCAN+U (U = 3 eV on Cu)", "starting_structure": "a calculated one from the Alexandria database"}, "values": {"sites": {"Ru": {"isomer_shift_mm_per_s": -0.33, "quadrupole_coupling_mm_per_s": -1.81, "Vzz_1e21_V_per_m2": -23.4, "asymmetry": 0.18, "Vzz_axis": "along c", "contact_hyperfine_field_T": null}}}, "ground_state": {"method": "r²SCAN+U", "program": "dft", "energy_above_hull_meV_per_atom": 41, "magnetic_order": "ferrimagnetic", "kind_of_order_is_decided_in_this_method": false}, "notes_on_the_results": {"notes": ["At Ru the calculation gives a contact hyperfine field of −43.6 T, counted as positive along the crystal's net spin moment.", "By Löwdin's projections, Ru's d orbitals hold 5.87 electrons, and dxy + dx²−y² − (dxz + dyz)/2 − dz² is −0.70, with z along the axis of Vzz. These counts move charge from anions to cations, so they compare only between sites with like neighbours, and to about 0.03 electron. A positive imbalance makes Vzz more positive, but uneven p orbitals, which aren't counted, often outweigh it.", "The remaining notes are on the crystal's structure and ground state.", "The magnetic order is undecided, since the lowest states are too close to rank with confidence.", "The electrons with a U may settle in several states, and this is the lowest that a search found in this cell.", "The crystal has moments on Ru, which has no U, and in our tests on such compounds the gap in r²SCAN+U was typically a third of HSE06's.", "The ground state leaves out spin–orbit coupling, which is strong on Ru, and can change or remove the moments, and with them the order and any gap."]}, "run_times": {"this_property": ["r²SCAN single point (18 atoms, 50 k-points, spin-polarised): 2.4 min on 4 vCPUs (Intel Xeon).", "r²SCAN single point, 2 runs (18 atoms, 162 k-points, spin-polarised): 4.2 to 4.3 min each on 16 vCPUs (Intel Xeon).", "r²SCAN single point with electric field gradients (18 atoms, 162 k-points, spin-polarised): 3.4 min on 16 vCPUs (Intel Xeon).", "Together these used 3.3 vCPU-hours."]}}